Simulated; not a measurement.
{"formula": "Dy2ZnS4", "space_group": "Pnma", "property": "point defect", "of": {"defect": "Zn on S's site", "site": ["S", "8d", 0.1681, 0.5154, 0.2454]}, "method": {"name": "HSE06 supercell at one k-point, with the atoms held where r²SCAN left them after a search in PBEsol, and corrected for its size", "program": "VASP 6.6.1, with our DFT code for the band gap and the permittivities, and pydefect 0.10.1 for the correction"}, "notes": ["The remaining notes are on the crystal's structure and ground state.", "Dy is calculated as trivalent, with its 4f electrons held in the core, so their moment and levels are left out. Its PAW file is pslibrary's, regenerated with an added f projector that was set by agreement with VASP.", "The gap in r²SCAN is usually too narrow, but the 4f levels that are left out, above all Pr's and Tb's, can really lie inside a wide gap, and make the real one narrower still."], "caution": "Some of these results are doubtful; see the notes after them.", "structure": {"cell": {"a": 13.49, "b": 7.879, "c": 6.301}, "sites": [["Dy", "4a", 0, 0, 0], ["Dy", "4c", 0.2336, 0.25, 0.4939], ["Zn", "4c", 0.4081, 0.25, 0.911], ["S", "4c", 0.069, 0.25, 0.7419], ["S", "4c", 0.4098, 0.25, 0.2731], ["S", "8d", 0.1681, 0.5154, 0.2454]], "relaxed_in": "r²SCAN", "starting_structure": "a calculated one from the Materials Project"}, "values": {"host_band_gap_eV": 3.32, "stable_charges": [4, 2, 0, -1], "further_charges_may_be_stable": true, "transition_levels": [{"charges": "+4/+2", "above_valence_band_eV": 1.35, "below_conduction_band_eV": 1.97}, {"charges": "+2/0", "above_valence_band_eV": 2.51, "below_conduction_band_eV": 0.81}, {"charges": "0/-1", "above_valence_band_eV": 3.2, "below_conduction_band_eV": 0.12}]}, "ground_state": {"method": "r²SCAN", "program": "our DFT code", "energy_above_hull_meV_per_atom": 19, "magnetic_order_without_4f_moments": "none"}, "notes_on_the_results": {"notes": ["Charges from +4 to −4 were calculated, in a supercell of 56 atoms whose images lie 10.1 Å apart. There, at one mean-value k-point, away from Γ, VASP relaxed 32 defect structures with PBEsol, and then, with r²SCAN, the best at each charge that the defect held. A relaxation stops, often at its first step in the second functional, once it is predicted to gain under 4 meV more in the first or 8 meV in the second, and that gain is counted. One that runs out of steps may have up to 50 meV left. The size correction (after Kumagai and Oba) uses a static permittivity of 12.2 to 14.8 by axis. Of three sites it is on the one that is lowest at a charge of −4, by 0.17 and 0.17 eV in PBEsol. Its other charges were started only there, and on another site its levels may differ.", "VASP then ran HSE06 on seven of the defect's structures and on the perfect cell, with the atoms held. Those are the states that were stable in r²SCAN or might become so, and the hybrid hasn't tested any other charge. The valence-band top is the perfect cell's highest level, moved by r²SCAN's step from its k-point to the true top, and the gap of 3.3 eV is HSE06's by our DFT code. The 4f electrons of Dy are held in the core, so any band edge, level or trapping that they would bring is left out.", "As the Fermi level rises through the gap, the defect's charge goes from +4 to +2, then 0, then −1. (+4/+2) lies 1.35 eV above the valence-band top and 1.97 eV below the conduction-band bottom. It takes more than one electron at once (negative U), and there the charge +3 lies 0.54 eV higher. (+2/0) lies 2.51 eV above the valence-band top and 0.81 eV below the conduction-band bottom. It takes more than one electron at once, but there the charge +1 lies 0.07 eV higher, so near that a negative U isn't shown. (0/−1) lies 3.20 eV above the valence-band top and 0.12 eV below the conduction-band bottom.", "Counting from the valence-band top, the study from r²SCAN's energies, in the same gap, has (+4/+2) at 1.24 eV; (+2/0) at 2.43 eV; (0/−1) at 3.06 eV.", "At a charge of −1, with one unpaired electron and 79% of the atoms' spin on three Dy and one Zn, it has 1 Zn at 2.50 Å and 3 Dy at 2.80 to 2.94 Å, where S had 1 Zn at 2.36 Å and 3 Dy at 2.76 Å, and lies 0.4 Å off the site. At a charge of 0, it has 3 S at 2.60 to 3.13 Å, 2 Dy at 2.91 to 3.09 Å and 1 Zn at 3.00 Å, where S had 1 Zn at 2.36 Å and 3 Dy at 2.76 Å (of which 1 Dy is now 3.37 Å away and 1 Zn is now 3.65 Å away), and lies 1.9 Å off the site. At a charge of +2, it has 2 S at 2.41 to 2.56 Å and 1 Zn at 2.53 Å, where S had 1 Zn at 2.36 Å and 3 Dy at 2.76 Å (of which 3 Dy are now 3.02 to 4.82 Å away), and lies 1.8 Å off the site. At a charge of +4, it has 4 S at 2.34 to 2.40 Å, where S had 1 Zn at 2.36 Å and 3 Dy at 2.76 Å (of which 3 Dy are now 3.43 to 5.97 Å away and 1 Zn is now 3.33 Å away), and lies 3.2 Å off the site, and 2 Zn atoms have moved 0.6 to 0.7 Å away from the defect's site.", "At a charge of +4 it has moved so far that it is really an interstitial beside a vacancy. Only the nearest neighbours are listed, so longer bonds may be left out.", "HSE06 often makes so wide a gap too narrow, by a few tenths of an eV or, in the widest, by over 2 eV, so levels may lie further from one edge or both than is given, and one just inside the true gap may be missed.", "The remaining notes are on the crystal's structure and ground state.", "Learned potentials relaxed some other structures of this formula and put them higher, and DFT didn't calculate them, so one may still be lower."], "on_the_method": {"known_error": "This sort of defect wasn't checked systematically, but donors' levels deeper than 0.1 eV were 0.3 eV from measured ones on average, and anion vacancies' 0.5 eV."}}, "run_times": {"this_property": ["Our DFT code, r²SCAN single point (28 atoms, 18 k-points): 33 s on 4 vCPUs (Intel Xeon).", "Our DFT code, HSE06 single point (28 atoms, 18 k-points): 2.7 min on 32 vCPUs (Intel Xeon).", "Our DFT code, r²SCAN single point with band energies (28 atoms, 32 k-points, bands at 4 k-points): 10 s on 16 vCPUs (AMD EPYC).", "Our DFT code, r²SCAN DFPT Γ-point phonons, permittivity and Born charges with their ground state (28 atoms, 24 k-points, 192-point k-mesh for the field's response in a reduced basis): 13 min on 16 vCPUs (AMD EPYC).", "pydefect, finite-size charge corrections, 42 runs: 2 to 4 s each on 4 vCPUs (AMD EPYC), summing to 2.0 min.", "Its runs, timed or not, include those on the perfect crystal, and the semilocal search for the defect's structures."]}}